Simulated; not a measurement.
{"formula": "Sr2SiO4", "space_group": "Fddd", "property": "effective masses", "method": {"name": "r²SCAN without spin–orbit coupling or phonons, as the bare bands' conductivity masses, averaged over each edge's carriers at 300 K", "program": "The DFT code and BoltzTraP2 26.3.1", "known_error": "In our tests against HSE06 with spin–orbit coupling, r²SCAN's mean masses were 8% off for the electrons of 12 semiconductors and 13% off for the holes of nine, which were mostly too light."}, "notes": ["A carrier's mass is the harmonic mean over directions.", "The distance to the next band is the least at one k-point, among the states within 0.1 eV of the edge.", "Coordinates of k are in the reciprocal axes of the conventional cell.", "The remaining notes are on the crystal's structure and ground state.", "The gap in r²SCAN is typically 20 to 30% too narrow, by our tests."], "caution": "The crystal's structure or ground state is in some doubt; see the notes after the results.", "structure": {"origin_choice": 2, "cell": {"a": 6.404, "b": 10.188, "c": 12.957}, "sites": [["Sr", "16f", 0.125, 0.4396, 0.125], ["Si", "8a", 0.125, 0.125, 0.125], ["O", "32h", 0.026, 0.2762, 0.4422]], "relaxed_in": "r²SCAN", "starting_structure": "a calculated one from the Open Quantum Materials Database"}, "values": {"electron_mass_mₑ": 0.44, "electron_masses_by_direction_mₑ": {"along b": 0.41, "along a": 0.43, "along c": 0.5}, "electron_density_of_states_mass_mₑ": 0.44, "effective_density_of_conduction_states_at_300_K_per_cm3": 7.3e+18, "conduction_bottom_at": "Γ", "distance_to_the_next_conduction_band_eV": 0.97, "hole_mass_mₑ": 2.7, "hole_masses_by_direction_mₑ": {"along b": 2.1, "along a": 3.1, "along c": 3.2}, "hole_density_of_states_mass_mₑ": 4.8, "effective_density_of_valence_states_at_300_K_per_cm3": 2.7e+20, "valence_top_at": "near k = (0.59, 0, 0)", "distance_to_the_next_valence_band_eV": 0.1}, "ground_state": {"method": "r²SCAN", "program": "dft", "energy_above_hull_meV_per_atom": 53, "magnetic_order": "none"}, "notes_on_the_results": {"notes": ["The remaining notes are on the crystal's structure and ground state.", "The crystal lies 53 meV per atom above another structure of this formula, one from the Materials Project in space group P2_1/c."]}, "run_times": {"this_property": ["r²SCAN single point with band energies, 3 runs (14 atoms, 45 k-points): from 9 s (bands at 1 k-point) to 18 s (bands at 66 k-points) on 4 vCPUs (AMD EPYC), summing to 40 s.", "r²SCAN single point with band energies, 4 runs (14 atoms, 45 k-points): from 13 s (bands at 237 k-points) to 20 s (bands at 284 k-points) on 16 vCPUs (AMD EPYC), summing to 63 s.", "BoltzTraP2, band interpolation and Boltzmann transport (14 atoms, 6 bands, 598 irreducible k-points): 18 s on 4 vCPUs (AMD EPYC).", "Together these used 21 vCPU-minutes."]}}